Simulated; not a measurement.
{"material": "amorphous Hf₄₀La₂₅Ta₂₃Sr₁₂ oxide", "nominal_atomic_percent": {"Hf": 13.94, "La": 8.71, "O": 65.16, "Sr": 4.18, "Ta": 8.01}, "how_its_cells_were_made": "The learned potential PET-MAD-S 1.6 cooled 6 melts of about 100 atoms (starting temperature 4300 to 4500 K) at 94 to 99 K/ps, with its pressure corrected to DFT's, to 45% of their starting temperature, and then to 300 K in a few ps. VASP, in r²SCAN+rVV10 without spin, then relaxed each glass's atoms and volume at 0 K. Springs kept the hot anions from pairing. So fast a quench leaves more disorder than a real glass has, and the composition may really crystallise or unmix.", "cell": "Number 5 of 6. One cell's values scatter about the glass's.", "atoms_in_the_cell": {"Hf": 14, "La": 10, "O": 67, "Sr": 4, "Ta": 8}, "structure": {"method": "A learned potential's quench, last relaxed in r²SCAN+rVV10 by our DFT code.", "cubic_cell_side_angstrom": 11.38, "positions_angstrom": {"Hf": [[4.88, 0.68, 6.86], [7.95, 2.53, 6.79], [0.76, 8.24, 10.82], [2.18, 5.4, 1.72], [7.31, 3.65, 3.09], [9.92, 0.79, 4.08], [5.15, 3.55, 0.12], [5.31, 3.79, 7.92], [2.42, 2.56, 8.83], [1.23, 10.81, 1.97], [0.03, 5.39, 9.86], [2.35, 1.87, 0.6], [7.21, 6.03, 5.93], [8.32, 9.43, 2.92]], "La": [[10.26, 2.78, 1.08], [1.01, 8.07, 3.87], [1.69, 0.22, 5.38], [4.51, 9.78, 2.51], [9.68, 6.53, 1.41], [10.91, 0.38, 9.69], [1.6, 8.81, 7.67], [7.99, 9.46, 7.38], [3.9, 10.47, 10.09], [10.77, 4.54, 4.33]], "O": [[2.14, 0.94, 10.09], [5.08, 11.15, 4.86], [9.99, 4.62, 11.09], [0.34, 6.45, 5.82], [10.14, 5.54, 8.29], [7.3, 4.48, 7.23], [6.32, 8.06, 5.83], [2.62, 8.68, 10.28], [4.13, 2.38, 1.55], [6.54, 11.21, 2.58], [8.87, 1.01, 10.99], [2.95, 7.02, 2.67], [5.11, 5.81, 6.82], [5.06, 8.63, 0.35], [2.25, 1.34, 2.94], [10.41, 7.16, 10.64], [8.55, 11.03, 8.9], [8.08, 2.09, 4.62], [9.75, 8.16, 3.14], [3.31, 4.32, 8.05], [5.69, 2.21, 3.64], [0.38, 5.91, 2.67], [0.23, 9.69, 9.54], [1.41, 6.17, 11.35], [4.28, 8.25, 8.29], [4.26, 1.97, 8.27], [9.12, 6.15, 5.3], [0.62, 9.05, 1.27], [1.13, 6.85, 8.87], [1.01, 9.51, 5.71], [3.33, 10.83, 7.19], [3.05, 4.19, 3.51], [7.04, 0.47, 6.4], [7.95, 2.14, 1.87], [0.87, 3.5, 5.93], [0.04, 10.97, 3.59], [0.55, 3.56, 8.89], [0.43, 0.86, 0.7], [6.59, 8.51, 2.85], [6.35, 4.3, 1.53], [10.73, 1.08, 5.89], [10.66, 2.4, 3.31], [9.53, 2.02, 8.17], [6.51, 10.8, 11.08], [5.8, 11.16, 8.57], [6.6, 5.19, 4.22], [9.62, 3.56, 6.17], [3.97, 5.2, 0.72], [5.68, 4.58, 9.77], [6.35, 1.82, 11.14], [7.11, 8.45, 9.48], [3.51, 1.88, 5.34], [6.93, 2.34, 8.62], [3.09, 7.58, 5.73], [8.17, 7.07, 7.43], [8.3, 9.6, 0.86], [10.25, 8.59, 7.18], [5.83, 2.63, 6.32], [3.27, 3.12, 10.59], [9.18, 11.38, 2.24], [9.05, 4.54, 2.62], [7.43, 6.92, 0.43], [1.28, 3.5, 1.11], [8.28, 10.71, 4.54], [3.07, 11.11, 0.95], [2.46, 9.95, 3.38], [1.06, 1.31, 7.75]], "Sr": [[5.44, 6.41, 2.26], [3.56, 6.35, 9.95], [2.6, 5.08, 5.86], [7.98, 5.78, 9.57]], "Ta": [[6.9, 8.66, 11.28], [7.14, 0.74, 9.59], [10.13, 6.78, 6.86], [4.67, 7.63, 6.64], [3.69, 2.44, 3.52], [7.72, 0.47, 1.05], [6.69, 0.62, 4.42], [11.08, 2.63, 7.14]]}}, "density": {"method": "The volume that VASP's r²SCAN+rVV10 gave after the learned potential's quench.", "known_error": "It was 4% from the measured density (root mean square) in 45 oxide glasses and dense films.", "g_per_cm3": 7.61}, "thermal_conductivity": {"method": "Calculated by the harmonic theory of Allen and Feldman, in r²SCAN+rVV10 without spin, by our plane-wave PAW DFT code. That relaxed the cell's atoms again at its volume, to 0.003 eV/Å, and found its force constants by perturbation theory, at 500 eV and Γ. They were interpolated to 4×4×4 wavevectors, with the long-ranged forces of the Born charges. A mode's diffusivity sums its couplings to the others by the heat flux, and we gave that sum's delta function a Gaussian's standard deviation of 0.94 meV, which is four spacings of the lower half of the modes. The modes have Bose–Einstein statistics, and the structure is frozen at every temperature. Anharmonicity, the long free paths of sound waves, any electrons' heat and a film's interfaces are left out.", "known_error": "It usually reads low, and it failed its check on films. For about 55 bulk oxide glasses at room temperature, it gave a median 0.8 of the measured value, and 0.65 to 1.1 for eight in ten. About a quarter of those were measured as diffusivities, which we multiplied by our own heat capacities. For 19 oxide and nitride films the median was 0.8 too, but that range was 0.5 to 1.6, and it predicted the changes between one laboratory's films no better than assuming none. In–Zn and In–Ga–Zn oxides read 0.45 to 0.75, and no oxide of Hf or Zr could be checked. Other temperatures are nearly unchecked, and the cold values can be much lower still, as Si₃N₄'s was at 100 K.", "at_300_k_w_per_m_k": 0.69, "along_x_y_and_z_at_300_k_w_per_m_k": [0.662, 0.678, 0.73], "by_temperature_w_per_m_k": {"100 K": 0.362, "150 K": 0.486, "200 K": 0.578, "250 K": 0.643, "300 K": 0.69, "400 K": 0.747, "500 K": 0.779, "600 K": 0.798}}, "dielectric_response": {"method": "Perturbation theory in r²SCAN+rVV10 by our DFT code, on a shifted 2×2×2 mesh, with the ions' part from the harmonic modes at Γ. One soft mode can dominate that part in a cell.", "known_error": "These weren't themselves checked against measurements. In 356 oxide cells both constants were a median 2% above those of a method in VASP, whose static constant erred by about 25% against measured oxides. That one was 1.6 to 1.8 times too high for five of nine films with much La or Zr, and only 0.4 to 0.6 of the four highest measured constants, those of Nb₂O₅, SrTa₂O₆, LaLuO₃ and a bismuth borate.", "electronic_dielectric_constant": 4.11, "static_dielectric_constant": 20.0, "mean_born_charges_e": {"Hf": 4.89, "La": 4.28, "O": -2.43, "Sr": 2.58, "Ta": 5.18}}, "run_times": ["r²SCAN+rVV10 relaxation, perturbation theory with a field and Allen–Feldman sums in our DFT code (103 atoms): 1,047 s on 16 vCPUs (AMD EPYC)."]}